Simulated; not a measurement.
{"title": "A matched pair for the selective deposition of HfO₂: HfCp(NMe₂)₃, with HCOOH as the inhibitor, on Cu(111) and on HfO₂", "precursor": "HfCp(NMe₂)₃ [(cyclopentadienyl)tris(dimethylamido)hafnium]", "inhibitor": "HCOOH [formic acid]", "co-reactant": "H₂O [water]", "series": ["Selective deposition: HfCp(NMe₂)₃ [(cyclopentadienyl)tris(dimethylamido)hafnium], after each inhibitor, on two surfaces. The first is bare Cu(111), and the second is amorphous HfO₂ with 6.7 OH per nm²"], "method": "Plane-wave PAW DFT, on periodic slabs. Learned potentials quenched any glass and proposed the poses and paths, and r²SCAN+rVV10 refined the lowest, so it gives the structures, bond lengths and charges. The other functionals' energies are single points on those structures, with hybrids only where the slab has a gap. A lower pose or path may exist, and only a few sorts of first reaction were searched. On a layer those were up to three sorts at what is left of the surface, and one attack on the inhibitor.", "known_errors": "Such calculations failed our test of whether they predict a measured selectivity. A kinetic rule, which we fixed beforehand, turned their energies into a call of growth on one surface, on the other, or with no selectivity. It was right for 22 of 50 published cases (44%), where always saying “no selectivity” is right for 25. Of the 25 selective cases it got 6 and had 3 backwards, and it called 9 of the other 25 selective. Where all the functionals agreed it was right for 19 of 38. On 24 further cases it got 11, as does that same guess. This tests the slabs, the energies and that rule together, and says nothing of any one energy's accuracy. The simpler comparisons of rates that are given here weren't tested themselves, and neither they nor the methods' agreement should be read as a forecast of whether or where a film grows. Each surface is one small, ideal patch, which is taken to stay as it is. A rate is that of the most reactive site that was found, however scarce, so a face with few such sites can seem as reactive as one with many. Steps, grain boundaries, dirt, later reactions, the precursor's decomposition in the gas and the growth of nuclei are left out, so a ratio of first steps' rates isn't a film's selectivity. This method's transition states missed our check against measurements: r²SCAN+rVV10 put 18 of 19, mostly of small molecules on silicon and metals, lower against the gas than experiments do, and was off by 0.38 eV on average (76% of their mean size, or 3.7 decades in a rate at 250 °C), and rev-vdW-DF2 by 0.30 eV (59%). A second check judged r²SCAN+rVV10's mean errors by pass marks that we fixed beforehand. Its measurements are mostly of small molecules, and its desorptions mostly of weakly bound ones, near 200 K. The 55 free-energy barriers to desorption from metals were 22% off, mostly too high, which passes, but is no better than guessing one value for all (rev-vdW-DF2 was 30% off, mostly too low, and misses). Without Au and Ag r²SCAN+rVV10's error is 32%, which would miss. The 31 on bare oxides and graphite were 18% off, which passes (rev-vdW-DF2 was 29% off, and misses). The 20 prefactors of desorption were 1.5 decades off, mostly too high, which only just passes, but is no better than guessing one value for all. The 16 free-energy barriers to a first reaction on metals were 26% off, mostly too low, which misses (rev-vdW-DF2 was 26% off, mostly too low, and misses). The 14 free-energy barriers to a layer's decomposition on metals were 51% off, mostly too high, which misses, and is no better than guessing one value for all (rev-vdW-DF2 was 50% off, and misses). The worst was four times too high, in a perfect layer that left its fragments no free site, and 3 more layers gave no value. The 10 chances that a precursor reacts at a collision were 4.2 decades off, too high in 8, which misses, and is no better than guessing one value for all (rev-vdW-DF2 was 4.0 decades off, too high in 8, and misses). About half of those references are our estimates from the dose that saturates a face, whereas the calculation is for its best site. The 12 chances that H₂ or CH₄ reacts at a collision with a metal were 1.6 decades off, too high in 12, which passes (rev-vdW-DF2 was 1.0 decades off, too high in 10, and passes). The 43 full layers' densities were 27% off, which misses. On metals the outcome was right for 42 of 43 molecules that react on heating, and 18 of 27 that leave whole, which misses. Another 5 of its slowest cases hadn't ended. No rate was checked for a precursor of Mo, Ru or Hf, on a native oxide, or for any precursor on a layer.", "definitions": "Energies are electronic ones, in eV, with no zero-point term. A binding energy, a top and a reaction energy count from the surface and the molecule apart, and are negative where they lie lower. A reaction's top is its highest saddle, or what stands in for one, and its products may lie higher still. Its barrier is that top above the whole molecule's bound state, as it's given. No barrier was searched between that state and the gas or a path's start, so the desorption barrier is taken as the binding's size. A reaction's values are those of the site where its path was followed, and its product may lie lower at another. A table of the fastest reaction's rates takes each method's own fastest at each temperature. But on a layer each reaction's way in from the gas was followed too, and gives the top where it's the harder step. A layer's loss counts from the intact layer, with any co-reactant apart. It's that of one of the better-held molecules, so a weaker one may go sooner, and the last ones later. A method that has no value for it is given r²SCAN+rVV10's in the fates. Those and the uptakes are a freshly dosed layer's, before any co-reactant. A star marks what is bound to the surface, and ·H a molecule or ligand that has taken up a hydrogen.", "rates": {"about": "Rates are by transition-state theory, from each named method's energies on r²SCAN+rVV10's structures, with a value for each temperature. The spread is the range of the methods' logarithms. rev-vdW-DF2 and optB88-vdW are close kin, so their agreement shows little. Gases are ideal, with their translation, rigid rotation, symmetry number and spin. Calculated vibrations are r²SCAN+rVV10's harmonic ones, of the whole molecule and of the surface's light atoms that it engages. A small imaginary one counts as real, and any under 50 cm⁻¹ is raised to that. Estimated vibrations come from a rule of ours, which turns a gas's rigid motions into soft vibrations and is fitted to calculated ones, so their prefactors are only typical ones. On 919 calculated states, most of them outside that fit, it misses the free energy's thermal part by 12% on average (about 13-fold in a rate at 280 °C), and by far more with bulky ligands, so it's shifted to match a like calculated state where there is one. For a bulky precursor that is bonded or reacting on an insulator's layer, that shift instead comes from fits of ours to how tightly its structure is held, made on about 4,000 calculated states. With each face left out in turn, they miss those states' thermal part by 5% on average (about threefold in a rate at 250 °C). They're less sure in the most crowded states, and at a top that is no saddle. On a conductor's layer the same fits are used, and are less sure, since they were made on insulators. They're corrected there by half of their mean miss on the clean face, for that precursor or else for others. Every site is taken to cover 0.2 nm², to match the calculated one, to ignore its neighbours and to trap each molecule that strikes it while it's empty. Desorption follows from that by detailed balance. “At once” marks a constant over kT/h, about 10¹³ s⁻¹, where this theory fails and no spread is given. A reaction's rate is how fast an unreacted site is converted for good, if that were its only reaction. A product can fall back until its by-product leaves, or until a further step uses it up, which is assumed to take a second. Only the time that a site spends unreacted is counted, so a rate can exceed that step's. A reaction with no barrier, whose product lies below the bound molecule, is taken straight from the gas, with no wait as that molecule, so its rate is an upper limit. A layer's group that leaves as a molecule counts as lost only once it's in the gas. An H atom that splits off an arriving molecule on a metal is assumed not to return. The rate includes the wait for a molecule, so it can't exceed the collisions, and methods that all reach that limit may still differ on the barrier. Tunnelling, other conformers and a weakly bound molecule's free gliding are left out, so the spread isn't the whole error. These are single steps on an ideal face, and not rates of growth.", "celsius": [150, 250, 350], "pressures_Pa": {"precursor": 10, "inhibitor": 100, "co-reactant": 100}}, "surfaces": {"Cu(111)": {"is": "bare Cu(111)", "work_function_eV": {"r²SCAN+rVV10": 4.93}}, "HfO₂": {"is": "amorphous HfO₂ with 6.7 OH per nm²", "note": "This is one patch of 1.2 nm² of one glass, whose sites differ from each other and from other patches'.", "slab's_band_edges_from_the_vacuum_eV": {"r²SCAN+rVV10": {"highest_filled": -5.69, "lowest_empty": -1.4}, "HSE06-D3(BJ)": {"highest_filled": -6.39, "lowest_empty": -1.07}}}}, "precursor_on_the_clean_surfaces": {"Cu(111)": {"cell": "0.88 nm², 64 atoms before the gas, 4×4 k-points and 510 eV", "doubts": ["Some of these results are doubtful; see the notes after them."], "whole_molecule": {"held_by": "3 bonds between its N and the face's Cu and 3 bonds between its Hf and the face's Cu", "shortest_distances_Å": {"its N to the face's Cu": 2.24, "its Hf to the face's Cu": 3.09}, "its_most_stretched_bond": "Hf–N, by 4%", "bader_charge_of_the_bound_molecule_e": 0.0, "binding_energy_eV": {"r²SCAN+rVV10": -1.37, "rev-vdW-DF2": -0.8, "optB88-vdW": -1.01, "spread": "0.57 eV (42%)"}, "vibrations": "calculated", "desorption": {"log10_prefactor_per_second_at_250_C": 21.4, "log10_rate_constant_per_second": {"r²SCAN+rVV10": [5.9, 8.9, 10.8], "rev-vdW-DF2": [12.6, "at once", "at once"], "optB88-vdW": [10.1, 12.3, "at once"], "spread": [6.7, null, null]}}}, "fastest_reaction_by_r²SCAN+rVV10_at_250_C": {"equation": "HfCp(NMe₂)₃ → C₁₁H₂₂HfN₃* + H*, by C–H scission", "doubts": ["Some of these results are doubtful; see the notes after them."], "sort": "scission of one of its C–H bonds", "lengths_at_its_top_Å": {"C–H, parting": 1.83}, "bader_charge_of_the_gas's_atoms_at_its_end_e": 0.03, "reaction_energy_eV": {"r²SCAN+rVV10": -0.87, "rev-vdW-DF2": -0.5, "optB88-vdW": -0.7, "spread": "0.37 eV (43%)"}, "vibrations": "calculated", "log10_prefactor_per_second_at_250_C": 15.0, "notes_on_the_results": {"doubts": ["By r²SCAN+rVV10 at 250 °C its H could return within a second, so its rate holds only if that H is carried off."]}}, "other_reactions": [{"equation": "HfCp(NMe₂)₃ → Hf(C₅H₅)(NMe₂)₂* + NMe₂*", "doubts": ["Some of these results are doubtful; see the notes after them."], "r²SCAN+rVV10": {"reaction_energy_eV": -1.3}, "notes_on_the_results": {"doubts": ["At 250 °C its product mostly falls back.", "On its path the molecule comes near its periodic image, so the values include that contact."]}}, {"equation": "HfCp(NMe₂)₃ → Hf(NMe₂)₃* + C₅H₅*", "doubts": ["Some of these results are doubtful; see the notes after them."], "r²SCAN+rVV10": {"reaction_energy_eV": -1.75}, "notes_on_the_results": {"doubts": ["Another proposed path, which might be lower, came to nothing in DFT.", "On its path the molecule comes near its periodic image, so the values include that contact.", "Its reaction energy is that of a lower form of the product, to which no way was calculated."]}}], "notes_on_the_results": {"doubts": ["The bound molecule comes within 2.3 Å of its periodic image, so its energy includes that contact."]}}, "HfO₂": {"cell": "1.19 nm², 105 atoms before the gas, 1×1 k-points and 540 eV", "doubts": ["Some of these results are doubtful; see the notes after them."], "whole_molecule": {"held_by": "1 bond between its Hf and the face's O, 1 bond between its N and the face's Hf and 1 hydrogen bond between its N and the face's H", "shortest_distances_Å": {"its Hf to the face's O": 2.12, "its N to the face's Hf": 2.43, "its N to the face's H": 1.7}, "its_most_stretched_bond": "Hf–N, by 14%", "bader_charge_of_the_bound_molecule_e": 0.07, "binding_energy_eV": {"r²SCAN+rVV10": -1.75, "rev-vdW-DF2": -1.42, "optB88-vdW": -1.76, "HSE06-D3(BJ)": -1.78, "ωB97M-V": -1.88, "spread": "0.46 eV (26%)"}, "vibrations": "calculated"}, "fastest_reaction_by_r²SCAN+rVV10_at_250_C": {"equation": "O–H* + HfCp(NMe₂)₃ → O–Hf(C₅H₅)(NMe₂)₂* + HNMe₂", "doubts": ["Some of these results are doubtful; see the notes after them."], "sort": "exchange of its NMe₂ with the face's O–H", "lengths_at_its_top_Å": {"O–H, parting": 1.12, "H–N, forming": 1.45, "Hf–O, forming": 2.11}, "reaction_energy_with_the_by_product_in_the_gas_eV": {"r²SCAN+rVV10": -1.68, "rev-vdW-DF2": -1.4, "optB88-vdW": -1.63, "HSE06-D3(BJ)": -1.87, "ωB97M-V": -1.83, "spread": "0.47 eV (28%)"}, "the_same_with_the_product_settled_to_a_lower_form_which_the_rates_do_not_use_eV": {"r²SCAN+rVV10": -1.89, "rev-vdW-DF2": -1.62, "optB88-vdW": -1.85, "HSE06-D3(BJ)": -2.09, "ωB97M-V": -2.02, "spread": "0.47 eV (25%)"}, "desorption_barrier_of_the_by_product_eV": {"r²SCAN+rVV10": 0.79, "rev-vdW-DF2": 0.63, "optB88-vdW": 0.79, "HSE06-D3(BJ)": 0.6, "ωB97M-V": 0.87, "spread": "0.27 eV (34%)"}, "vibrations": "calculated", "log10_prefactor_per_second_at_250_C": 12.5, "notes_on_the_results": {"doubts": ["Another proposed path, which might be lower, came to nothing in DFT."]}}, "other_reactions": [{"equation": "HfCp(NMe₂)₃ → Hf(C₅H₅)(NMe₂)₂* + NMe₂*", "doubts": ["Some of these results are doubtful; see the notes after them."], "r²SCAN+rVV10": {"reaction_energy_eV": -1.46}, "notes_on_the_results": {"doubts": ["No barrier was found.", "At 250 °C its product mostly falls back.", "Its path starts from a shallow minimum 1.08 eV above the bound molecule in r²SCAN+rVV10, so a molecule that has settled needs at least that much.", "On its path the molecule comes near its periodic image, so the values include that contact.", "Its reaction energy is that of a lower form of the product, to which no way was calculated."]}}, {"equation": "O–H* + HfCp(NMe₂)₃ → O–Hf(NMe₂)₃* + CpH", "doubts": ["Some of these results are doubtful; see the notes after them."], "r²SCAN+rVV10": {"reaction_energy_with_the_by_product_in_the_gas_eV": -0.36, "the_same_with_the_product_settled_to_a_lower_form_which_the_rates_do_not_use_eV": -1.19}, "notes_on_the_results": {"doubts": ["On its path the molecule comes near its periodic image, so the values include that contact."]}}], "notes_on_the_results": {"doubts": ["The face has rearranged under the bound molecule, in that 1 of its Hf–O bonds parted. The binding includes that, and no barrier to it was searched for."]}}}, "inhibitor_on_the_clean_surfaces": {"Cu(111)": {"cell": "0.88 nm², 64 atoms before the gas, 4×4 k-points and 540 eV", "whole_molecule": {"held_by": "1 bond between its O and the face's Cu", "shortest_distances_Å": {"its O to the face's Cu": 2.12}, "bader_charge_of_the_bound_molecule_e": -0.05, "binding_energy_eV": {"r²SCAN+rVV10": -0.6, "rev-vdW-DF2": -0.4, "optB88-vdW": -0.45, "spread": "0.20 eV (33%)"}, "vibrations": "calculated", "desorption": {"log10_prefactor_per_second_at_250_C": 16.0, "log10_rate_constant_per_second": {"r²SCAN+rVV10": [9.8, 11.0, 11.8], "rev-vdW-DF2": [12.1, 12.8, "at once"], "optB88-vdW": [11.5, 12.4, 13.0], "spread": [2.3, 1.8, null]}}}, "fastest_reaction_by_r²SCAN+rVV10_at_250_C": {"equation": "HCOOH → O₂CH* + H*, by O–H scission", "doubts": ["Some of these results are doubtful; see the notes after them."], "sort": "scission of its O–H bond", "lengths_at_its_top_Å": {"O–H, parting": 1.49}, "bader_charge_of_the_gas's_atoms_at_its_end_e": -0.96, "reaction_energy_eV": {"r²SCAN+rVV10": -1.17, "rev-vdW-DF2": -0.73, "optB88-vdW": -0.78, "spread": "0.44 eV (38%)"}, "vibrations": "calculated", "log10_prefactor_per_second_at_250_C": 12.9, "notes_on_the_results": {"doubts": ["By r²SCAN+rVV10 at 250 °C its H could return within a second, so its rate holds only if that H is carried off."]}}, "other_reactions": [{"equation": "HCOOH → CHO₂* + H*, by C–H scission", "r²SCAN+rVV10": {"reaction_energy_eV": -0.38}}]}, "HfO₂": {"cell": "1.19 nm², 105 atoms before the gas, 1×1 k-points and 540 eV", "whole_molecule": {"held_by": "1 bond between its O and the face's Hf and 1 hydrogen bond between its H and the face's O", "shortest_distances_Å": {"its O to the face's Hf": 2.35, "its H to the face's O": 1.43}, "its_most_stretched_bond": "O–H, by 9%", "bader_charge_of_the_bound_molecule_e": -0.05, "binding_energy_eV": {"r²SCAN+rVV10": -1.24, "rev-vdW-DF2": -1.07, "optB88-vdW": -1.17, "HSE06-D3(BJ)": -1.19, "ωB97M-V": -1.19, "spread": "0.17 eV (14%)"}, "vibrations": "calculated", "desorption": {"log10_prefactor_per_second_at_250_C": 17.3, "log10_rate_constant_per_second": {"r²SCAN+rVV10": [3.1, 5.8, 7.6], "rev-vdW-DF2": [5.2, 7.5, 9.1], "optB88-vdW": [3.9, 6.5, 8.2], "HSE06-D3(BJ)": [3.7, 6.3, 8.1], "ωB97M-V": [3.7, 6.3, 8.1], "spread": [2.1, 1.7, 1.5]}}}, "fastest_reaction_by_r²SCAN+rVV10_at_250_C": {"equation": "OH* + HCOOH → O₂CH* + H₂O", "doubts": ["Some of these results are doubtful; see the notes after them."], "sort": "condensation of its O–H with the face's O–H group", "desorption_barrier_of_the_by_product_eV": {"r²SCAN+rVV10": 1.18, "rev-vdW-DF2": 1.02, "optB88-vdW": 1.11, "HSE06-D3(BJ)": 1.05, "ωB97M-V": 1.17, "spread": "0.16 eV (14%)"}, "vibrations": "calculated", "notes_on_the_results": {"doubts": ["No barrier was found on the path to its product, so its rate is an upper limit."]}}, "other_reactions": [{"equation": "HCOOH → O₂CH* + H*, by O–H scission", "doubts": ["Some of these results are doubtful; see the notes after them."], "r²SCAN+rVV10": {"reaction_energy_eV": -1.55}, "notes_on_the_results": {"doubts": ["At 250 °C its product mostly falls back.", "Its saddle is very loose, or another motion's."]}}]}}, "inhibitor_layers": {"Cu(111)": {"form": "a layer of CHO₂ from HCOOH, held by O–Cu bonds (HCOOH → CHO₂* + ½ H₂)", "molecules_in_the_cell": 10, "molecules_per_nm2": 6.7, "height_Å": 3.6, "bonds_to_the_face": {"O–Cu": {"for_each_molecule": 2.6, "mean_Å": 2.06}}, "share_of_the_face_hidden_from_above": 0.92, "widest_opening_from_above_Å": 0.9, "widest_opening_with_one_missing_Å": 3.0, "energy_of_adding_the_first_eV": {"r²SCAN+rVV10": -0.81, "rev-vdW-DF2": -0.52, "optB88-vdW": -0.62, "spread": "0.29 eV (36%)"}, "loss_by_heat": {"equation": "CHO₂* → H* + CO₂", "doubts": ["Some of these results are doubtful; see the notes after them."], "reaction_energy_with_the_by_product_in_the_gas_eV": {"r²SCAN+rVV10": 0.66, "rev-vdW-DF2": 0.36, "optB88-vdW": 0.49, "spread": "0.30 eV (45%)"}, "vibrations": "calculated", "log10_rate_per_molecule_per_second": {"r²SCAN+rVV10": [3.9, 5.8, 7.1], "rev-vdW-DF2": [5.1, 6.8, 7.9], "optB88-vdW": [4.6, 6.3, 7.5], "spread": [1.2, 1.0, 0.8]}, "notes_on_the_results": {"doubts": ["A stretch of its way has no located saddle, and a higher one may lie there."]}}, "loss_by_H₂O": {"equation": "CHO₂* + H₂O → HCOOH + OH*", "doubts": ["Some of these results are doubtful; see the notes after them."], "reaction_energy_with_the_by_product_in_the_gas_eV": {"r²SCAN+rVV10": 0.32, "rev-vdW-DF2": 0.16, "optB88-vdW": 0.21, "spread": "0.16 eV (50%)"}, "vibrations": "calculated", "log10_rate_per_molecule_per_second": {"r²SCAN+rVV10": [2.9, 3.4, 3.4], "rev-vdW-DF2": [3.9, 3.6, 3.3], "optB88-vdW": [3.9, 3.8, 3.5], "spread": [1.0, 0.4, 0.2]}, "notes_on_the_results": {"doubts": ["This is of H₂O's binding. The face has rearranged under the bound molecule, in that 4 of its Cu–O bonds parted. The binding includes that, and no barrier to it was searched for."]}}}, "HfO₂": {"form": "a layer of CHO₂ from HCOOH, held by O–Hf bonds, in place of some of the face's OH (HCOOH + OH* → CHO₂* + H₂O)", "molecules_in_the_cell": 8, "molecules_per_nm2": 6.7, "height_Å": 1.1, "bonds_to_the_face": {"O–Hf": {"for_each_molecule": 2.4, "mean_Å": 2.27}, "C–Hf": {"for_each_molecule": 0.1, "mean_Å": 2.68}}, "share_of_the_face_hidden_from_above": 0.8, "widest_opening_from_above_Å": 2.9, "widest_opening_with_one_missing_Å": 3.1, "energy_of_adding_the_first_eV": {"r²SCAN+rVV10": -0.68, "rev-vdW-DF2": -0.56, "optB88-vdW": -0.63, "HSE06-D3(BJ)": -0.63, "ωB97M-V": -0.67, "spread": "0.12 eV (18%)"}, "loss_by_H₂O": {"equation": "CHO₂* + H₂O → HCOOH + OH*", "doubts": ["Where a top has no imaginary vibration, its softest one is taken as the reaction's.", "Some of these results are doubtful; see the notes after them."], "reaction_energy_with_the_by_product_in_the_gas_eV": {"r²SCAN+rVV10": 0.57, "rev-vdW-DF2": 0.41, "optB88-vdW": 0.51, "HSE06-D3(BJ)": 0.4, "ωB97M-V": 0.64, "spread": "0.24 eV (42%)"}, "vibrations": "calculated", "log10_rate_per_molecule_per_second": {"r²SCAN+rVV10": [-4.4, -3.3, -2.6], "rev-vdW-DF2": [-6.5, -5.1, -4.1], "optB88-vdW": [-6.2, -4.8, -3.8], "HSE06-D3(BJ)": [-6.7, -5.2, -4.1], "ωB97M-V": [-4.3, -3.4]}, "notes_on_the_results": {"doubts": ["A stretch of its way has no located saddle, and a higher one may lie there.", "Its top has no imaginary vibration among the atoms that were moved, so it's very flat, or needs more of the face to move.", "The layer is crowded, in that its weakest molecule gains 0.9 eV less than a lone one in r²SCAN+rVV10. Any one molecule's loss can relieve that, so a fast loss may only thin the layer."]}}}}, "precursor_on_a_full_layer": {"Cu(111)": {"note": "These take the layer as given, though r²SCAN+rVV10 doesn't show it to stay at 150 or 250 or 350 °C.", "cell": "1.48 nm², with 148 atoms in the slab and its layer, 2×2 k-points and a cutoff of 540 eV", "not_searched": ["The clean face's reaction HfCp(NMe₂)₃ → Hf(NMe₂)₃* + C₅H₅* wasn't searched here."], "whole_molecule": {"held_by": "no bond or hydrogen bond, going by distances", "shortest_distances_Å": {"its Hf to an inhibitor's H": 3.07}, "height_of_its_Hf_above_the_undisturbed_layer's_highest_heavy_atom_Å": 3.8, "bader_charge_of_the_bound_molecule_e": 0.04, "binding_energy_eV": {"r²SCAN+rVV10": -0.95, "rev-vdW-DF2": -0.84, "optB88-vdW": -1.15, "spread": "0.31 eV (33%)"}, "vibrations": "estimated", "desorption": {"log10_prefactor_per_second_at_250_C": 19.1, "log10_rate_constant_per_second": {"r²SCAN+rVV10": [9.2, 11.1, 12.4], "rev-vdW-DF2": [10.4, 12.1, "at once"], "optB88-vdW": [6.7, 9.1, 10.7], "spread": [3.7, 3.0, null]}}}, "fastest_reaction_by_r²SCAN+rVV10_at_250_C": {"equation": "HfCp(NMe₂)₃ → C₁₁H₂₂HfN₃* + H*, by C–H scission", "doubts": ["Some of these results are doubtful; see the notes after them."], "sort": "scission of one of its C–H bonds", "lengths_at_its_top_Å": {"C–H, parting": 1.47}, "reaction_energy_eV": {"r²SCAN+rVV10": -0.94, "rev-vdW-DF2": -0.83, "optB88-vdW": -1.15, "spread": "0.32 eV (34%)"}, "vibrations": "estimated", "log10_prefactor_per_second_at_250_C": 11.7, "notes_on_the_results": {"doubts": ["By r²SCAN+rVV10 at 250 °C its H could return within a second, so its rate holds only if that H is carried off.", "Its saddle wasn't followed down to the reactants and the products.", "The search moved inhibitors by up to 2.9 Å across the face, and the energies include that. No barrier to those moves was calculated, so the layer may block more than this shows."]}}, "other_reactions": [{"equation": "[CHO₂]* + HfCp(NMe₂)₃ → NMe₂* + [CHO₂]Hf(C₅H₅)(NMe₂)₂*, where the inhibitor's group is in square brackets", "doubts": ["Some of these results are doubtful; see the notes after them."], "r²SCAN+rVV10": {"reaction_energy_eV": 0.09}, "notes_on_the_results": {"doubts": ["At 250 °C its product mostly falls back.", "Its saddle wasn't followed down to the reactants and the products.", "The search drew one of the face's own Cu atoms 2.0 Å up, and the energies include that. No barrier to that was calculated.", "The search drew one of the face's own Cu atoms 2.0 Å up in the products, and the energies include that. No barrier to that was calculated."]}}]}, "HfO₂": {"cell": "1.19 nm², with 121 atoms in the slab and its layer, 1×1 k-points and a cutoff of 540 eV", "whole_molecule": {"held_by": "no bond or hydrogen bond, going by distances", "shortest_distances_Å": {"its N to an inhibitor's H": 2.29}, "height_of_its_Hf_above_the_undisturbed_layer's_highest_heavy_atom_Å": 2.6, "bader_charge_of_the_bound_molecule_e": 0.06, "binding_energy_eV": {"r²SCAN+rVV10": -1.05, "rev-vdW-DF2": -0.89, "optB88-vdW": -1.26, "HSE06-D3(BJ)": -1.14, "ωB97M-V": -1.18, "spread": "0.37 eV (35%)"}, "vibrations": "estimated", "desorption": {"log10_prefactor_per_second_at_250_C": 19.1, "log10_rate_constant_per_second": {"r²SCAN+rVV10": [7.9, 10.1, 11.5], "rev-vdW-DF2": [9.8, 11.6, 12.8], "optB88-vdW": [8.1, 9.8], "HSE06-D3(BJ)": [6.8, 9.2, 10.8], "ωB97M-V": [6.4, 8.9, 10.5]}}}, "reactions": "The layer leaves no site for exchange of its NMe₂ with the face's O–H. The clean face's reaction O–H* + HfCp(NMe₂)₃ → O–Hf(NMe₂)₃* + CpH wasn't searched here. The clean face's reaction HfCp(NMe₂)₃ → Hf(C₅H₅)(NMe₂)₂* + NMe₂* wasn't searched here. The products of an attack at the O that anchors the inhibitor, with a ligand going to the face's Hf didn't keep their bonds as DFT relaxed them."}}, "precursor_on_a_layer_with_one_molecule_missing": {"Cu(111)": {"note": "These take the layer as given, though r²SCAN+rVV10 doesn't show it to stay at 150 or 250 or 350 °C.", "cell": "1.48 nm², with 144 atoms in the slab and its layer, 2×2 k-points and a cutoff of 540 eV", "doubts": ["Some of these results are doubtful; see the notes after them."], "not_searched": ["The clean face's reaction HfCp(NMe₂)₃ → Hf(NMe₂)₃* + C₅H₅* wasn't searched here."], "whole_molecule": {"held_by": "bonding of its Hf to an inhibitor's O", "shortest_distances_Å": {"its Hf to an inhibitor's O": 2.35}, "height_of_its_Hf_above_the_undisturbed_layer's_highest_heavy_atom_Å": 2.7, "bader_charge_of_the_bound_molecule_e": 0.26, "binding_energy_eV": {"r²SCAN+rVV10": -0.97, "rev-vdW-DF2": -0.8, "optB88-vdW": -1.16, "spread": "0.36 eV (37%)"}, "vibrations": "estimated", "desorption": {"log10_prefactor_per_second_at_250_C": 20.4, "log10_rate_constant_per_second": {"r²SCAN+rVV10": [9.4, 11.6, 13.0], "rev-vdW-DF2": [11.4, "at once", "at once"], "optB88-vdW": [7.2, 9.7, 11.4], "spread": [4.2, null, null]}}}, "fastest_reaction_by_r²SCAN+rVV10_at_250_C": {"equation": "HfCp(NMe₂)₃ → C₁₁H₂₂HfN₃* + H*, by C–H scission", "doubts": ["Some of these results are doubtful; see the notes after them."], "sort": "scission of one of its C–H bonds", "lengths_at_its_top_Å": {"C–H, parting": 1.47}, "reaction_energy_eV": {"r²SCAN+rVV10": -1.08, "rev-vdW-DF2": -0.97, "optB88-vdW": -1.31, "spread": "0.34 eV (31%)"}, "vibrations": "estimated", "log10_prefactor_per_second_at_250_C": 12.6, "notes_on_the_results": {"doubts": ["By r²SCAN+rVV10 at 250 °C its H could return within a second, so its rate holds only if that H is carried off."]}}, "other_reactions": [{"equation": "HfCp(NMe₂)₃ → Hf(C₅H₅)(NMe₂)₂* + NMe₂*", "doubts": ["Some of these results are doubtful; see the notes after them."], "r²SCAN+rVV10": {"reaction_energy_eV": -1.59}, "notes_on_the_results": {"doubts": ["At 250 °C its product mostly falls back.", "The search moved inhibitors by up to 3.3 Å across the face, and the energies include that. No barrier to those moves was calculated, so the layer may block more than this shows."]}}, {"equation": "[CHO₂]* + HfCp(NMe₂)₃ → NMe₂* + [CHO₂]Hf(C₅H₅)(NMe₂)₂*, where the inhibitor's group is in square brackets", "doubts": ["Some of these results are doubtful; see the notes after them."], "r²SCAN+rVV10": {"reaction_energy_eV": -1.35}, "notes_on_the_results": {"doubts": ["At 250 °C its product mostly falls back.", "Its saddle wasn't followed down to the reactants and the products."]}}], "notes_on_the_results": {"doubts": ["The search moved inhibitors by up to 2.1 Å across the face, and the energies include that. No barrier to those moves was calculated, so the layer may block more than this shows."]}}, "HfO₂": {"cell": "1.19 nm², with 119 atoms in the slab and its layer, 1×1 k-points and a cutoff of 540 eV", "not_searched": ["The clean face's reaction O–H* + HfCp(NMe₂)₃ → O–Hf(NMe₂)₃* + CpH wasn't searched here.", "The clean face's reaction HfCp(NMe₂)₃ → Hf(C₅H₅)(NMe₂)₂* + NMe₂* wasn't searched here."], "whole_molecule": {"held_by": "no bond or hydrogen bond, going by distances", "shortest_distances_Å": {"its H to the face's Hf": 3.33}, "height_of_its_Hf_above_the_undisturbed_layer's_highest_heavy_atom_Å": 2.0, "bader_charge_of_the_bound_molecule_e": 0.05, "binding_energy_eV": {"r²SCAN+rVV10": -1.05, "rev-vdW-DF2": -0.84, "optB88-vdW": -1.25, "HSE06-D3(BJ)": -1.1, "ωB97M-V": -1.19, "spread": "0.41 eV (39%)"}, "vibrations": "estimated", "desorption": {"log10_prefactor_per_second_at_250_C": 19.1, "log10_rate_constant_per_second": {"r²SCAN+rVV10": [7.9, 10.0, 11.5], "rev-vdW-DF2": [10.4, 12.1, "at once"], "optB88-vdW": [8.2, 9.9], "HSE06-D3(BJ)": [7.3, 9.6, 11.1], "ωB97M-V": [6.3, 8.8, 10.4]}}}}}, "comparison": {"about": "These are calculated steps on ideal slabs, and no forecast of whether or where a film grows, even where the methods agree. A rule that we built on such steps called 22 of 50 published cases of selective deposition rightly (44%), where always saying “no selectivity” gets 25. What follows comes from the same states as the rates above. The precursor's uptake is how often an empty site gains it for at least a second. Where the bound molecule stays that long, every collision is assumed to count, less any that a calculated saddle before that state turns back. Otherwise it's the collisions times the chance of its likeliest reaction that leaves its central atom there. It has a range where a product can fall back or carry that atom off, or where the whole molecule, if it ignored its neighbours, would fill most sites but leaves within a second, as the further step that uses that state up takes a second or no time. Where r²SCAN+rVV10 has a by-product leave within that second, its calculated exit is the further step, and gives no range. By our own criterion the inhibitor stays where a lone molecule takes the layer's form within 100 s at 100 Pa, and then can't return to the gas within a second. A form that loses an H to a metal, or an acidic one to a bare metallic nitride's N or a metal's adsorbed O (whose hop to the metal is assumed), stays instead unless it's over 0.2 eV uphill in free energy, with that H adsorbed or gone as H₂ at 0.1 Pa, and always where we lack the H's energy. The layer is then taken to be complete, unless heat removes one of its molecules, or takes one over the top of a scission on a metal (other than a β hydrogen's), within a second, which may only thin it, and the precursor then has no rate. Nor has it where a form that wouldn't last crosses such a top, or loses one of two fragments other than H, sooner than it returns to the gas. Otherwise, where no form stays the surface is taken to be clean, though a few molecules may still break there, and where only another form does, whose layer wasn't calculated, the precursor has no rate. A layer is full by our own cut-off on what a further molecule gains, and a missing molecule's site is as it was before the inhibitor came. Further bonds, cross-links and reactions of a molecule's leftover ligands are left out, and only a few sorts of loss were searched. A form that has given off a by-product is assumed not to return, though on a hydroxylated oxide it might, by taking a neighbouring OH's proton.", "the_inhibitor's_fate": {"Cu(111)": {"r²SCAN+rVV10": ["thins or decomposes", "thins or decomposes", "thins or decomposes"], "rev-vdW-DF2": ["thins or decomposes", "thins or decomposes", "thins or decomposes"], "optB88-vdW": ["thins or decomposes", "thins or decomposes", "thins or decomposes"]}, "HfO₂": {"note": "These leave out its decomposition, which has no calculated rate.", "r²SCAN+rVV10": ["stays", "stays", "stays"], "rev-vdW-DF2": ["stays", "stays", "stays"], "optB88-vdW": ["stays", "stays", "stays"], "HSE06-D3(BJ)": ["stays", "stays", "stays"], "ωB97M-V": ["stays", "stays", "stays"]}}, "log10_of_the_precursor's_uptake_on_Cu(111)_over_that_on_HfO₂": {"without the inhibitor": {"r²SCAN+rVV10": [0.0, -0.1, -0.8], "rev-vdW-DF2": [-1.6, -2.5, -2.8], "optB88-vdW": [-0.1, -0.8, -1.6], "spread": [1.6, 2.4, 2.0]}}, "at_250_C": {"the inhibitor": "By r²SCAN+rVV10, on Cu(111) the inhibitor thins or decomposes, and on HfO₂ it stays. On Cu(111) the layer's form lasts only if the H that it loses is carried off. On Cu(111) heat removes a better-held molecule of the layer in very roughly 10^-6 s (CHO₂* → H* + CO₂, +0.7 eV). What that leaves can differ from the calculated gap. On Cu(111) H₂O removes a better-held molecule of the layer in about 10^-3 s (CHO₂* + H₂O → HCOOH + OH*, +0.3 eV). What that leaves can differ from the calculated gap. On HfO₂ no rate is given for the layer's loss by heat. The film's own surface is like HfO₂, so in this model further doses of the inhibitor would fare on the film as they do there.", "without the inhibitor": "By r²SCAN+rVV10, on Cu(111) the precursor is taken up by reacting (HfCp(NMe₂)₃ → C₁₁H₂₂HfN₃* + H*, by C–H scission), at about 10^4 s⁻¹. On Cu(111) that holds only if the H that it loses doesn't return, which is unlikely unless it reacts further, as the step is uphill in free energy even with that H gone as H₂. On HfO₂ the precursor is taken up by reacting (O–H* + HfCp(NMe₂)₃ → O–Hf(C₅H₅)(NMe₂)₂* + HNMe₂), at about 10^4 s⁻¹. Its calculated uptake is within tenfold on the two by r²SCAN+rVV10 and optB88-vdW, but at least tenfold faster on HfO₂ by rev-vdW-DF2. It's over 1 s⁻¹ on both by all 3 methods."}}}